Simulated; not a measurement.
{"formula": "Rb4IrF10", "space_group": "I4/m", "property": "relaxed structure and formation energy", "method": {"name": "r²SCAN", "program": "Our DFT code, and our DFT code for spin–orbit coupling, in r²SCAN's locally collinear form", "known_error": "On oxides and halides in our tests, it missed measured formation enthalpies by 0.07 eV per atom and volumes by 1% on average. Its competing phases and elements may have used any of our builds. Put on one zero, their energies agreed within 0.13 meV per atom in nine of ten, but about one magnetic run in fifty ended in another state."}, "notes": ["A learned potential took the relaxation's first steps, and DFT finished it. No distortion of lower symmetry was looked for, except any that an order of spins or orbitals brings, so the crystal may be unstable against one.", "The values with spin–orbit coupling rest on a further run, with no atom moved and the spins started along c. All the others leave it out. In our tests on six compounds, our DFT code and VASP differed by 0.01 eV per atom on average in the coupling's effect on the formation energy.", "The hull is built from a list of measured and predicted phases of these elements, in the same method. Most of those were relaxed by a learned potential and then loosely by DFT, which in a few left the potential's cell as it was.", "In our tests the cohesive energies of 22 transition metals missed by 0.4 eV per atom on average, and a compound carries its elements' errors in proportion.", "The states at the Fermi level are averaged over about 0.1 eV.", "A label such as F1 counts that element's sites, in the structure's order.", "The formation energy is relative to bcc Rb, fcc Ir and F₂ molecules.", "Our list of phases has no other structure of this formula, so none was compared.", "Without a U, r²SCAN can turn an insulating oxide or halide with moments into a metal.", "r²SCAN can give a metal moments that are too large, or that the real one lacks, and can choose the wrong order."], "caution": "Some of these results are doubtful; see the notes after them.", "structure": {"cell": {"a": 9.695, "c": 6.051}, "sites": [["Rb", "8h", 0.2035, 0.3931, 0], ["Ir", "2a", 0, 0, 0], ["F", "4d", 0, 0.5, 0.25], ["F", "16i", 0.0746, 0.1495, 0.1905]], "relaxed_in": "r²SCAN", "before_relaxation": {"source": "a calculated one from the Alexandria database", "space_group": "I4/m", "cell": {"a": 9.82, "c": 6.21}, "sites": [["Rb", "8h", 0.2018, 0.3977, 0], ["Ir", "2a", 0, 0, 0], ["F", "4d", 0, 0.5, 0.25], ["F", "16i", 0.0792, 0.148, 0.1875]]}}, "values": {"formation_energy_eV_per_atom": -2.266, "energy_above_hull_meV_per_atom": 57, "cohesive_energy_eV_per_atom": 3.53, "band_gap_eV": 0.0, "states_at_fermi_level_per_eV_per_atom": 0.57, "unenhanced_sommerfeld_coefficient_mJ_per_K2_per_mol_of_atoms": 1.34, "density_g_per_cm3": 4.23, "volume_Å3_per_atom": 18.96, "magnetic_order": "ferromagnetic", "kind_of_order_is_decided_in_this_method": true, "net_moment_μB_per_formula_unit": 1.0, "formation_energy_with_spin_orbit_eV_per_atom": -2.276, "band_gap_with_spin_orbit_eV": 0.0, "states_at_fermi_level_with_spin_orbit_per_eV_per_atom": 0.58, "dimensions_of_bonding": 3, "is_polar": false, "nearest_neighbours_Å": {"Ir–F": 1.99, "Rb–F": 2.69}, "neighbours": {"Rb": "8 F at 2.69 to 2.94 Å", "Ir": "8 F at 1.99 Å [IrF₈ cube]", "F1": "4 Rb at 2.69 Å", "F2": "1 Ir at 1.99 Å and 3 Rb (1 at 2.88, 1 at 2.91 and 1 at 2.94 Å)"}, "lowest_mixture_of_other_formulas": [{"formula": "Rb3IrF8", "space_group": "P6_3mc", "share_of_atoms": 0.8, "formation_energy_eV_per_atom": -2.394, "structure_is_by_analogy": true}, {"formula": "RbF2", "space_group": "I4/mmm", "share_of_atoms": 0.2, "formation_energy_eV_per_atom": -2.038, "structure_is_from": "Alexandria"}], "energy_above_that_mixture_meV_per_atom": 57}, "notes_on_the_results": {"notes": ["With spin–orbit coupling, Ir's spin density can point many ways within each atom, and r²SCAN has no unique form for that. The run with it takes the locally collinear form, which follows the spin's direction at each point. The gap and Ir's spin can depend strongly on that choice, and on the code. The projected form, which is our DFT code's default and takes only the spin along one axis, tends to give narrower gaps, and the multicollinear form wider ones. None is known to be the most accurate. We haven't tested this form's energies or densities of states against another code.", "The Ir ions lie on a symmetry axis and, by a rough count from the net moment, may have their d level partly filled. Uniform strains that split it led to no clearly lower state, but no run started from a Jahn–Teller distortion that alternates from ion to ion. So r²SCAN could have missed a gap that needs such a distortion, or an order of the orbitals or charges.", "Its Fermi level lies about 0.1 eV below a gap of about 2.7 eV, with 1 hole between them for every 15 atoms."]}, "run_times": {"relaxation_and_ground_state": ["The learned potential PET-MAD, first guess at the structure, which DFT may not use (15 atoms): 13 s on 4 vCPUs (AMD EPYC).", "Our DFT code, r²SCAN single point, 8 runs (15 atoms): from 15 s (32 k-points, spin-polarised) to 29 s (96 k-points, spin-polarised, light settings) on 4 vCPUs (Intel Xeon), summing to 3.0 min.", "Our DFT code, r²SCAN single point, 8 runs (spin-polarised): from 13 s (15 atoms, 192 k-points, light settings) to 3.3 min (30 atoms, 196 k-points) on 16 vCPUs, summing to 8.0 min.", "Our DFT code, r²SCAN relaxation, 3 runs (spin-polarised): from 29 s (15 atoms, 160 k-points, 6 steps) to 99 s (60 atoms, 40 k-points, 5 steps) on 16 vCPUs (Intel Xeon), summing to 3.5 min.", "Our DFT code, r²SCAN single point with band energies, 2 runs (15 atoms, 320 k-points, spin-polarised): 25 s (bands at 27 k-points) and 61 s (bands at 112 k-points) on 16 vCPUs (Intel Xeon).", "Our DFT code, r²SCAN single point (15 atoms, 81 k-points, with the density of states on a finer mesh, spin-polarised): 66 s on 16 vCPUs (Intel Xeon).", "Our DFT code, r²SCAN+SOC single point (15 atoms, 81 k-points, with the density of states on a finer mesh): 84 s on 16 vCPUs (Intel Xeon).", "Together these used 4.3 vCPU-hours."]}}